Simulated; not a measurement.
{"material": "amorphous SiO₂/largely crystalline HfO₂ with an oxide layer of Rb, at 10.9×10¹⁴ cations/cm²", "family": "thinner and thicker dipole layers between amorphous silica and largely crystalline hafnia", "design": {"dopant": "Rb", "codopant": null, "share": 50, "cations": 12}, "added_cations_1e14_per_cm2": {"Rb": 10.88}, "method": "Learned potentials made this structure. NEP89 quenched the two films, and PET-MAD relaxed them, and then, with every mass set to 25 u, melted the middle of the stack at 5000 K, held it at 3200 K for 4.5 ps, cooled it to 1400 K in 9 ps and then to 100 K, and relaxed it. r²SCAN at 500 eV (PAW, Γ point, dipole correction) then relaxed it for up to 12 steps, towards 0.12 eV/Å. Atoms tagged 0 stayed where the potentials put them, and those tagged 2 moved as one body. The undoped stacks' and crystalline oxides' values were calculated beforehand in the DFT code, with the same PAW files. A threshold shift is the vacuum step of a blank, which is the same stack with a layer of HfO₂, less this stack's. The blank's layer has as many cations as this one. What HSE06 adds to the blank is taken from a blank with eight. No cell was tested for whether bonds still join the silica to the hafnia.", "check_against_measurements": "At this dose the method failed its check. With La, Al and Y, mean shifts from the blank were 0.37 V off, where predicting no shift gives 0.29, though the three came out in the measured order. From the stack with no layer, which wasn't the check's zero, they were 0.20 V off. The measured values were interpolated or scaled from other doses, and the other elements and quantities are unchecked at this one. No measured shift was compared for Rb.", "limits": "There is no silicon channel, gate metal or fixed charge, and the layer was put at the interface by hand. The potentials have no explicit long-range electrostatics. PET-MAD's energies favour large dipoles more than r²SCAN's do, so it probably exaggerates differences between layers. The slab's free faces can set its gap. The melt's height is fixed by an assumed volume for each oxide, which the added thickness mostly repeats.", "note": "This is one small glass. Its step scatters from glass to glass by 0.6 to 1.2 V, depending on the layer, so only the mean of many is a prediction. A state's shares are as the DFT code divides it among the atoms, and another division would give other shares.", "zero_of_the_shifts": "The blank only adds HfO₂ to HfO₂, which should shift nothing, yet its vacuum step lies 0.41 ± 0.05 V from that of the stack with no layer, for an unknown cause. So the zero of these shifts is unsure by about that much, and those from the blank were mostly more negative than the measured ones.", "threshold_shift_of_all_cells_V": {"mean": -2.973, "standard_error": 0.124, "cells": 98, "mean_from_the_stack_with_no_layer": -2.576}, "r2SCAN": {"vacuum_step_hafnia_less_silica_eV": 0.946, "slab_gap_eV": 3.031, "highest_filled_state_shares": {"O": 0.95, "Si": 0.0, "Hf": 0.05, "Rb": 0.0}, "lowest_empty_state_shares": {"O": 0.6, "Si": 0.14, "Hf": 0.01, "Rb": 0.25}, "threshold_shift_V": -1.039, "largest_force_left_eV_per_angstrom": 0.08, "dopants": {"Rb": {"effective_coordination_number": 5.26, "oxygen_bond_angstrom": 2.897, "share_of_its_oxygens_on_Si": 0.41, "share_of_its_oxygens_on_Hf": 0.59}}, "Si_O_Si_bridges": 46, "oxygens_on_one_Si": 4, "O_O_bonds": 0}, "HSE06_on_that_structure": {"vacuum_step_hafnia_less_silica_eV": 0.824, "slab_gap_eV": 4.027}, "structure_from_the_learned_potentials": {"cell_angstrom": [10.5, 10.5, 31.0], "elements": "O O O O Si O O Si O O O Si O O Si O O Si O O O O O O O O O O Si O Si O Si O O Si O Si O O O O Si O Si O O Si O O Si Si Si O O Si O O O O O Si Si O Si Si O Si Si Si O O O O O O O O O O O Hf Hf O Hf Hf O O O O O O O O O O O O O Hf O Hf O Hf O O O Hf O O O O Hf O O O O O Hf O Hf O Hf Hf Hf Hf Hf Hf Hf Hf O O O Hf Hf O O Hf O O O Hf O Hf Rb Rb O Rb Rb O O Rb Rb Rb Rb O Rb Rb Rb Rb O O", "tags": "101111010100111100110011010010011000100010010101010101110000000101001001112111112221212111222121222222121211122211112212112111112122122222221112111111111111111111", "positions_angstrom": [[1.003, 1.817, 10.024], [8.316, 8.392, 5.507], [4.136, 6.01, 12.334], [1.245, 0.452, 12.269], [1.222, 1.924, 11.616], [8.475, 4.506, 12.153], [6.318, 6.711, 5.328], [4.105, 2.247, 11.643], [1.421, 1.264, 5.582], [6.29, 0.396, 10.7], [6.534, 1.057, 6.007], [5.37, 5.598, 6.02], [4.165, 9.526, 10.171], [4.225, 5.208, 9.748], [8.691, 8.715, 11.548], [10.495, 2.813, 12.249], [9.181, 1.003, 5.648], [1.27, 0.757, 8.879], [7.979, 9.9, 12.362], [8.313, 1.847, 11.154], [0.269, 9.429, 5.783], [5.67, 9.144, 5.815], [8.175, 7.295, 12.244], [3.046, 7.442, 9.101], [2.613, 5.385, 7.623], [6.459, 5.734, 11.004], [7.86, 4.992, 8.184], [8.038, 2.604, 7.365], [4.921, 5.18, 11.258], [3.978, 0.631, 5.783], [2.709, 4.539, 6.239], [9.046, 6.126, 10.176], [2.746, 8.787, 9.981], [3.137, 3.019, 6.536], [5.168, 0.045, 8.08], [8.206, 8.943, 8.407], [1.527, 9.744, 9.473], [0.126, 0.5, 6.166], [1.202, 4.577, 5.647], [2.591, 0.856, 7.952], [2.531, 2.834, 11.866], [9.595, 8.329, 7.829], [6.825, 8.054, 6.09], [2.282, 8.469, 11.524], [2.78, 1.459, 6.451], [4.156, 1.673, 10.086], [8.992, 4.563, 5.845], [7.986, 5.901, 11.417], [10.44, 6.802, 5.854], [5.043, 3.593, 11.673], [10.389, 5.257, 6.327], [1.17, 9.286, 12.459], [3.793, 6.082, 8.464], [10.274, 8.79, 11.756], [9.576, 3.668, 9.928], [7.267, 0.872, 11.981], [3.939, 5.173, 5.351], [8.042, 10.459, 7.842], [7.034, 8.044, 7.718], [0.086, 0.824, 7.778], [4.993, 6.322, 7.421], [9.786, 8.22, 6.213], [7.77, 4.099, 6.835], [8.22, 8.824, 10.006], [9.235, 4.966, 9.054], [5.003, 0.338, 9.694], [6.305, 4.276, 6.176], [5.329, 0.082, 6.457], [9.132, 3.182, 11.409], [7.97, 1.132, 6.73], [10.423, 5.112, 7.962], [1.318, 8.993, 13.988], [4.002, 2.852, 17.18], [1.174, 3.286, 21.548], [5.761, 7.038, 25.618], [1.685, 8.446, 19.069], [1.447, 10.276, 20.933], [4.29, 3.956, 22.039], [9.73, 10.165, 17.233], [0.994, 2.983, 16.408], [8.523, 1.786, 23.855], [1.803, 8.783, 25.244], [4.39, 0.034, 24.144], [4.446, 10.293, 22.044], [9.637, 3.536, 24.144], [5.723, 5.414, 21.583], [5.802, 5.281, 23.662], [6.306, 2.045, 19.496], [1.685, 4.465, 18.906], [9.793, 8.849, 19.979], [8.203, 7.032, 25.67], [2.951, 0.034, 25.668], [3.274, 5.285, 23.856], [8.952, 2.146, 20.96], [0.51, 7.036, 25.616], [7.003, 3.896, 21.447], [5.761, 3.534, 25.619], [0.553, 8.782, 23.659], [2.951, 3.534, 25.672], [1.803, 5.284, 25.244], [8.202, 0.033, 25.668], [7.055, 8.783, 25.245], [2.118, 0.493, 17.52], [1.803, 1.782, 25.244], [1.77, 6.394, 20.686], [0.551, 5.285, 23.658], [9.598, 10.435, 22.128], [0.988, 8.284, 21.108], [4.457, 7.017, 22.064], [3.274, 1.785, 23.855], [8.525, 8.783, 23.855], [8.523, 5.285, 23.854], [8.519, 8.785, 21.528], [7.033, 10.141, 21.124], [3.401, 2.828, 19.729], [9.882, 7.329, 22.033], [8.202, 3.536, 25.671], [5.801, 1.776, 23.662], [5.371, 6.729, 18.07], [0.551, 1.775, 23.66], [1.824, 6.462, 18.465], [0.53, 1.637, 19.262], [7.054, 1.782, 25.246], [2.039, 2.564, 17.951], [5.433, 8.71, 21.466], [2.64, 4.36, 20.846], [0.36, 1.46, 21.33], [5.092, 3.479, 18.726], [4.388, 3.535, 24.148], [7.078, 1.903, 21.348], [2.951, 7.034, 25.669], [5.802, 8.782, 23.661], [6.188, 7.801, 16.74], [9.64, 0.035, 24.143], [7.054, 5.284, 25.246], [3.274, 8.784, 23.854], [0.511, 3.536, 25.614], [4.389, 7.036, 24.145], [5.761, 0.035, 25.617], [0.51, 0.034, 25.616], [6.263, 4.866, 17.822], [0.6, 10.18, 18.551], [7.086, 7.263, 21.457], [9.64, 7.035, 24.142], [9.508, 5.029, 20.768], [7.188, 9.961, 18.2], [0.511, 6.522, 17.129], [9.021, 3.079, 17.962], [5.703, 3.484, 14.542], [4.64, 5.231, 19.83], [5.26, 8.183, 19.511], [2.622, 1.335, 14.814], [5.069, 8.689, 12.759], [3.918, 0.175, 19.488], [1.568, 5.636, 11.17], [4.338, 1.196, 12.775], [9.63, 0.861, 14.728], [1.887, 5.199, 15.176], [9.014, 7.731, 15.844], [3.137, 8.785, 16.051], [7.056, 1.534, 13.383], [3.514, 6.503, 17.402]]}, "structure_after_r2SCAN": {"cell_angstrom": [10.5, 10.5, 31.0], "elements": "O O O O Si O O Si O O O Si O O Si O O Si O O O O O O O O O O Si O Si O Si O O Si O Si O O O O Si O Si O O Si O O Si Si Si O O Si O O O O O Si Si O Si Si O Si Si Si O O O O O O O O O O O Hf Hf O Hf Hf O O O O O O O O O O O O O Hf O Hf O Hf O O O Hf O O O O Hf O O O O O Hf O Hf O Hf Hf Hf Hf Hf Hf Hf Hf O O O Hf Hf O O Hf O O O Hf O Hf Rb Rb O Rb Rb O O Rb Rb Rb Rb O Rb Rb Rb Rb O O", "tags": "101111010100111100110011010010011000100010010101010101110000000101001001112111112221212111222121222222121211122211112212112111112122122222221112111111111111111111", "positions_angstrom": [[0.977, 1.804, 10.024], [8.316, 8.392, 5.507], [4.175, 5.994, 12.25], [1.164, 0.364, 12.207], [1.175, 1.862, 11.628], [8.53, 4.534, 12.185], [6.318, 6.711, 5.328], [4.042, 2.175, 11.637], [1.421, 1.264, 5.582], [6.264, 0.412, 10.673], [6.534, 1.057, 6.007], [5.37, 5.598, 6.02], [4.156, 9.495, 10.151], [4.226, 5.158, 9.705], [8.61, 8.697, 11.53], [10.466, 2.774, 12.243], [9.181, 1.003, 5.648], [1.27, 0.757, 8.879], [7.936, 9.902, 12.336], [8.237, 1.873, 11.207], [0.269, 9.429, 5.783], [5.67, 9.144, 5.815], [8.055, 7.285, 12.202], [3.047, 7.431, 9.074], [2.613, 5.385, 7.623], [6.487, 5.57, 10.923], [7.86, 4.992, 8.184], [8.038, 2.604, 7.365], [4.93, 5.098, 11.213], [3.978, 0.631, 5.783], [2.709, 4.539, 6.239], [9.044, 6.129, 10.168], [2.735, 8.77, 9.953], [3.137, 3.019, 6.536], [5.168, 0.045, 8.08], [8.206, 8.943, 8.407], [1.526, 9.733, 9.434], [0.126, 0.5, 6.166], [1.202, 4.577, 5.647], [2.591, 0.856, 7.952], [2.483, 2.766, 11.894], [9.595, 8.329, 7.829], [6.825, 8.054, 6.09], [2.232, 8.417, 11.462], [2.78, 1.459, 6.451], [4.089, 1.643, 10.059], [8.992, 4.563, 5.845], [7.973, 5.873, 11.397], [10.44, 6.802, 5.854], [4.982, 3.518, 11.661], [10.389, 5.257, 6.327], [1.089, 9.199, 12.379], [3.793, 6.082, 8.464], [10.2, 8.718, 11.658], [9.524, 3.656, 9.93], [7.19, 0.869, 12.001], [3.939, 5.173, 5.351], [8.042, 10.459, 7.842], [7.034, 8.044, 7.718], [0.086, 0.824, 7.778], [4.993, 6.322, 7.421], [9.786, 8.22, 6.213], [7.77, 4.099, 6.835], [8.148, 8.818, 9.989], [9.235, 4.966, 9.054], [4.972, 0.327, 9.696], [6.305, 4.276, 6.176], [5.329, 0.082, 6.457], [9.104, 3.179, 11.43], [7.97, 1.132, 6.73], [10.423, 5.112, 7.962], [1.223, 8.846, 13.886], [3.318, 1.99, 17.039], [0.429, 2.401, 21.332], [5.032, 6.096, 25.352], [0.953, 7.554, 18.811], [0.674, 9.387, 20.618], [3.567, 3.034, 21.781], [8.957, 9.345, 17.11], [0.368, 2.155, 16.182], [7.795, 0.844, 23.59], [1.075, 7.841, 24.978], [3.661, -0.907, 23.879], [3.691, 9.358, 21.777], [8.908, 2.594, 23.879], [5.015, 4.508, 21.338], [5.073, 4.339, 23.396], [5.561, 1.048, 19.293], [0.939, 3.592, 18.723], [9.037, 7.898, 19.719], [7.474, 6.09, 25.404], [2.222, -0.908, 25.403], [2.546, 4.343, 23.591], [8.204, 1.219, 20.766], [-0.219, 6.094, 25.35], [6.228, 2.95, 21.113], [5.032, 2.592, 25.354], [-0.176, 7.84, 23.393], [2.222, 2.592, 25.406], [1.074, 4.342, 24.978], [7.473, -0.908, 25.403], [6.327, 7.841, 24.98], [1.373, -0.352, 17.304], [1.075, 0.84, 24.979], [1.029, 5.527, 20.467], [-0.177, 4.343, 23.392], [8.89, 9.474, 21.856], [0.229, 7.381, 20.891], [3.718, 6.089, 21.804], [2.545, 0.843, 23.59], [7.797, 7.841, 23.589], [7.794, 4.343, 23.588], [7.774, 7.846, 21.272], [6.29, 9.214, 20.907], [2.651, 1.946, 19.536], [9.134, 6.395, 21.774], [7.473, 2.594, 25.406], [5.073, 0.834, 23.396], [4.611, 5.785, 17.876], [-0.178, 0.833, 23.394], [1.086, 5.574, 18.24], [-0.212, 0.796, 19.046], [6.325, 0.84, 24.98], [1.308, 1.709, 17.783], [4.676, 7.783, 21.213], [1.892, 3.494, 20.665], [-0.384, 0.572, 21.116], [4.383, 2.557, 18.599], [3.66, 2.593, 23.883], [6.325, 0.95, 21.159], [2.222, 6.092, 25.404], [5.073, 7.84, 23.396], [5.406, 6.833, 16.495], [8.911, -0.907, 23.877], [6.325, 4.342, 24.981], [2.545, 7.842, 23.589], [-0.218, 2.594, 25.348], [3.66, 6.094, 23.88], [5.032, -0.907, 25.352], [-0.219, -0.908, 25.35], [5.552, 3.931, 17.624], [-0.113, 9.314, 18.376], [6.333, 6.311, 21.16], [8.911, 6.093, 23.877], [8.767, 4.115, 20.476], [6.408, 9.077, 18.01], [-0.231, 5.6, 16.902], [8.17, 2.038, 17.792], [5.38, 3.373, 14.732], [3.905, 4.36, 19.593], [4.488, 7.299, 19.243], [2.571, 0.719, 14.802], [4.957, 8.599, 12.86], [3.177, -0.7, 19.268], [1.597, 5.623, 11.294], [4.244, 1.045, 12.69], [9.489, 0.196, 14.831], [1.025, 4.344, 14.944], [8.188, 6.888, 15.996], [2.588, 7.997, 16.028], [6.882, 1.486, 13.397], [2.77, 5.57, 17.159]]}, "run_times": ["melt and quench of 2 cells with the learned potential PET-MAD, 64 runs (162 atoms): 3,650 to 7,437 s each on 4 vCPUs (AMD EPYC).", "r²SCAN relaxation, 106 runs (162 atoms): 187 to 972 s each on 16 vCPUs (AMD EPYC, Intel Xeon).", "HSE06 single point, 4 runs (162 atoms): 448 to 1,031 s each on 16 vCPUs (AMD EPYC, Intel Xeon).", "r²SCAN relaxation (162 atoms): 435 s on 16 vCPUs (AMD EPYC)."]}